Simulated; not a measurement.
{"formula": "Cu12Sb4S13", "space_group": "I-43m", "property": "optical response and colour of a metal", "method": {"name": "r²SCAN", "program": "dft", "known_error": "In our tests on 21 metals, its reflectance near 633 nm missed the measured one by 4 percentage points in the median, but by 19 to 28 in copper, TiN and AuAl₂, and in an earlier test by 38 in VN."}, "notes": ["The spectrum is that of independent particles, without local fields or spin–orbit coupling. The free electrons' damping isn't calculated, but taken as 0.1 eV. The transitions between bands are smeared by 0.1 eV, and their lifetimes, which would smooth peaks and dips, are left out.", "A reflectance is a flat surface's at normal incidence, and the colour is that of its mirror reflection in daylight. They and ε are means over polarisations. The film is free-standing and has that mean ε, and the sunlight is AM1.5G. The sphere is far smaller than the wavelength, and a value for a range is a mean over photon energy.", "r²SCAN puts the filled d bands of Cu too high, so any transitions from them begin too low, in a true metal by some tenths of an eV. These are the figures of the magnetic order that is given, and can change much with that order. The plasma energy and colour can be far off if the moments are false.", "The lowest plasmon is taken as the first energy at which ε₁ rises through zero with an ε₂ under 2, or under 5 if that zero is sharp. The strongest peak of energy loss can lie far higher. Over 8 eV ε₁ often grazes zero, so the plasmon can be many eV wide, and another zero could have counted. Its energy hasn't been tested against measurement."], "caution": "The crystal's structure or ground state is in some doubt; see the notes after the results.", "structure": {"cell": {"a": 10.306}, "sites": [["Cu", "12d", 0.25, 0.5, 0], ["Cu", "12e", 0.2222, 0, 0], ["Sb", "8c", 0.2286, 0.2286, 0.2286], ["S", "2a", 0, 0, 0], ["S", "24g", 0.1163, 0.1163, 0.635]], "relaxed_in": "r²SCAN", "starting_structure": "a measured one from the Crystallography Open Database"}, "values": {"unscreened_plasma_energy_of_free_electrons_eV": 0.96, "lowest_plasmon_eV": 19.04, "interband_onset_eV": null, "reflectance_percent": {"450 nm": 35, "550 nm": 34, "633 nm": 31, "650 nm": 32}, "permittivity_at_633_nm": {"ε1": 10, "ε2": 5.6}, "interband_ε2": {"0.5 eV": 11, "0.75 eV": 4.7, "1 eV": 2.6, "1.25 eV": 2.0, "1.5 eV": 1.1, "2 eV": 5.1, "3 eV": 9.5, "5 eV": 4.9}, "colour_CIELAB": {"L*": 64, "a*": -2, "b*": -2, "C*": 4}, "sunlight_absorbed_by_an_opaque_piece_percent": 70, "daylight_through_a_10_nm_film_percent": 48, "absorption_of_a_small_sphere_in_water_um2_per_um3": {"400 to 700 nm": 8.2, "700 to 1350 nm": 2.1}, "mean_interband_ε2_from_800_to_2500_nm": 3.6}, "ground_state": {"method": "r²SCAN", "program": "dft", "energy_above_hull_meV_per_atom": 12, "magnetic_order": "ferromagnetic"}, "notes_on_the_results": {"notes": ["The mean ε₁ first rises through zero at 0.59 eV, but with an ε₂ of 8.4 that is too damped to count as a plasmon. The lowest zero that is sharp, or has little loss, is the plasmon at 19.04 eV.", "Up to 8 eV, the mean ε₂ of the transitions between bands has local peaks of 11 at 3.4 eV and 8.7 at 6.7 eV. It is already over 1 at 0.3 eV, the lowest energy that is looked at, so no onset is given. A clear window, in which it stays under 1 just above the plasmon, is looked for only where the plasmon lies under 5 eV.", "Between 0.5 and 5 eV, a small sphere of it in water absorbs with its most prominent peak at 4.62 eV, where its cross-section for each volume is 43 μm² per μm³ and ε is 2.2 + 5.9i. The sphere's plasmon needs ε₁ near −3.5 and a small ε₂.", "The remaining notes are on the crystal's structure and ground state.", "DFT often gives a metal weak moments that the real one lacks, so this one's may not be real.", "The Cu ions lie on a symmetry axis and, by a rough count from the net moment, may have their d level partly filled. Uniform strains that split it led to no clearly lower state, but no run started from a Jahn–Teller distortion that alternates from ion to ion. So r²SCAN could have missed a gap that needs such a distortion, or an order of the orbitals or charges.", "The ground state's Fermi level lies about 0.2 eV below a gap of about 1.3 eV, with 2 holes between them for every 29 atoms."]}, "run_times": {"this_property": ["r²SCAN single point with independent-particle optics (29 atoms, 6×6×6 k-mesh, 158 empty bands, spin-polarised): 52 min on 16 vCPUs (AMD EPYC)."]}}